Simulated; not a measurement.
{"material": "amorphous SiO₂/largely crystalline HfO₂ with an oxide layer of 50% Al and 50% Ca", "family": "dipole layers between amorphous silica and largely crystalline hafnia", "design": {"dopant": "Ca", "codopant": "Al", "share": 50}, "added_cations_1e14_per_cm2": {"Al": 3.63, "Ca": 3.63}, "method": "Learned potentials made this structure. NEP89 quenched the two films, and PET-MAD relaxed them, and then, with every mass set to 25 u, melted the middle of the stack at 5000 K, held it at 3200 K for 4.5 ps, cooled it to 1400 K in 9 ps and then to 100 K, and relaxed it. r²SCAN at 500 eV (PAW, Γ point, dipole correction) then relaxed it for up to 12 steps, towards 0.12 eV/Å. Atoms tagged 0 stayed where the potentials put them, and those tagged 2 moved as one body. The undoped stacks' and crystalline oxides' values were calculated beforehand in the DFT code, with the same PAW files. A threshold shift is the vacuum step of a blank, which is the same stack with a layer of HfO₂, less this stack's.", "check_against_measurements": "This method missed its check: for six elements, differences between mean shifts were 0.32 V off, where 0.25 was allowed and predicting no change gives 0.44. That supports a large change's direction, and not its size. The other quantities are unchecked. Measured with Al alone, in other stacks: +40 mV for each 10¹⁴/cm² (Suarez-Segovia et al., IEEE Electron Device Letters), and +0.12 V for 0.56 nm of its oxide (Zheng et al., IEEE Transactions on Electron Devices, 2022). No measured shift was compared for Ca.", "limits": "There is no silicon channel, gate metal or fixed charge, and the layer was put at the interface by hand. The potentials have no explicit long-range electrostatics. PET-MAD's energies favour large dipoles more than r²SCAN's do, so it probably exaggerates differences between layers. The slab's free faces can set its gap. The melt's height is fixed by an assumed volume for each oxide, which the added thickness mostly repeats.", "note": "This is one small glass. Its step scatters from glass to glass by 0.6 to 1.2 V, depending on the layer, so only the mean of many is a prediction. A state's shares are as the DFT code divides it among the atoms, and another division would give other shares.", "zero_of_the_shifts": "The blank only adds HfO₂ to HfO₂, which should shift nothing, yet its vacuum step lies 0.26 ± 0.05 V from that of the stack with no layer, for an unknown cause. So the zero of these shifts is unsure by about that much, and those from the blank were mostly more negative than the measured ones.", "threshold_shift_of_all_cells_V": {"mean": -0.407, "standard_error": 0.08, "cells": 128, "mean_from_the_stack_with_no_layer": -0.143}, "r2SCAN": {"vacuum_step_hafnia_less_silica_eV": -2.521, "slab_gap_eV": 2.972, "highest_filled_state_shares": {"Si": 0.04, "O": 0.95, "Hf": 0.0, "Al": 0.0, "Ca": 0.01}, "lowest_empty_state_shares": {"Si": 0.0, "O": 0.39, "Hf": 0.61, "Al": 0.0, "Ca": 0.0}, "threshold_shift_V": 0.905, "largest_force_left_eV_per_angstrom": 0.064, "dopants": {"Al": {"effective_coordination_number": 3.83, "oxygen_bond_angstrom": 1.768, "share_of_its_oxygens_on_Si": 0.08, "share_of_its_oxygens_on_Hf": 0.85}, "Ca": {"effective_coordination_number": 3.7, "oxygen_bond_angstrom": 2.263, "share_of_its_oxygens_on_Si": 0.33, "share_of_its_oxygens_on_Hf": 0.6}}, "Si_O_Si_bridges": 45, "oxygens_on_one_Si": 6, "O_O_bonds": 0}, "structure_from_the_learned_potentials": {"cell_angstrom": [10.5, 10.5, 29.0], "elements": "Si O Si O O O O O O Si O O O O Si Si O Si O Si O O O O Si O Si Si O O Si O O Si Si Si O O O Si O Si O O O Si Si Si Si O O O O O O O O O O O Si Si O O Si O O Si O O O O Hf O O O O O O O O O O O Hf Hf Hf O Hf O O O O O Hf Hf O O Hf O Hf O O O Hf O O O O Hf Hf O O Hf O O O O Hf Hf O O Hf Hf O O Hf O O Hf O O O Hf Hf O O O Hf O Hf O Hf O O O Al Al Ca O Ca O O O Al O O Ca O O Ca Al", "tags": "111010101100101011100001100001100000100110101101111001101110001000011100111121222112111212221112212122221211222122212111211211122111122112212222111111111111111111", "positions_angstrom": [[6.119, 9.854, 10.95], [0.1, 0.778, 10.511], [2.808, 7.947, 12.001], [9.895, 1.526, 6.394], [6.506, 2.254, 12.197], [2.95, 8.216, 5.672], [3.956, 7.071, 12.641], [3.954, 6.67, 9.096], [1.924, 2.603, 10.641], [9.999, 0.67, 11.996], [7.539, 0.433, 5.625], [5.524, 9.154, 5.597], [1.458, 7.021, 11.869], [8.316, 4.594, 8.037], [8.971, 8.504, 12.976], [4.426, 3.384, 8.92], [1.15, 9.617, 15.583], [7.255, 4.424, 9.227], [4.004, 2.066, 12.801], [0.412, 2.685, 6.937], [1.203, 8.597, 7.583], [1.874, 0.763, 8.561], [1.94, 2.366, 6.52], [7.345, 5.729, 10.23], [8.326, 5.783, 11.53], [10.326, 4.081, 6.372], [7.068, 9.426, 6.067], [8.041, 10.284, 8.666], [0.317, 2.795, 8.566], [5.587, 8.544, 10.159], [0.995, 9.486, 13.968], [9.375, 7.399, 7.617], [2.1, 6.208, 7.166], [9.219, 7.242, 6.0], [4.06, 9.236, 6.326], [2.875, 1.327, 7.371], [0.556, 0.402, 13.253], [3.12, 4.274, 8.591], [8.546, 5.795, 5.675], [7.882, 2.956, 11.775], [6.269, 9.671, 12.539], [1.636, 7.568, 6.393], [8.281, 7.226, 12.273], [5.764, 4.244, 8.566], [7.778, 3.196, 10.168], [5.017, 1.958, 11.603], [8.265, 1.59, 6.502], [4.21, 8.253, 9.381], [0.518, 6.647, 10.624], [4.626, 3.15, 10.523], [7.512, 10.216, 10.168], [0.289, 7.352, 5.467], [3.415, 0.221, 6.327], [9.871, 5.632, 11.075], [3.06, 8.638, 10.522], [9.588, 9.929, 8.331], [8.024, 4.46, 12.445], [5.081, 0.588, 10.727], [9.115, 9.801, 12.049], [7.849, 1.303, 8.081], [10.303, 8.498, 8.38], [2.657, 5.803, 8.641], [1.453, 5.774, 9.674], [7.112, 9.356, 7.699], [8.732, 4.411, 6.493], [4.313, 8.902, 7.877], [8.168, 8.371, 5.465], [1.079, 1.775, 9.624], [2.4, 9.007, 13.254], [10.466, 7.982, 9.906], [4.19, 2.051, 8.017], [7.878, 3.098, 6.001], [6.392, 10.124, 14.497], [2.199, 0.858, 17.643], [0.722, 5.887, 19.783], [6.488, 1.153, 17.572], [0.731, 4.275, 23.534], [2.924, 3.768, 18.925], [4.232, 4.276, 23.534], [0.732, 9.524, 23.534], [9.484, 1.866, 21.524], [4.238, 1.053, 19.691], [0.336, 4.997, 15.936], [7.732, 9.523, 23.533], [7.67, 9.769, 18.107], [4.067, 4.549, 17.268], [5.991, 7.305, 19.407], [4.233, 9.524, 23.534], [2.36, 7.286, 19.337], [5.983, 9.841, 21.714], [5.981, 1.868, 21.524], [9.483, 9.841, 21.713], [7.668, 5.915, 19.878], [9.233, 8.297, 17.314], [1.018, 4.633, 17.98], [2.482, 8.374, 23.105], [4.229, 7.084, 23.472], [5.913, 6.039, 17.788], [9.483, 3.124, 23.107], [8.23, 6.345, 15.409], [4.233, 5.709, 22.004], [7.734, 4.274, 23.535], [7.735, 7.082, 23.474], [4.234, 1.834, 23.481], [9.486, 7.151, 19.223], [2.482, 4.593, 21.716], [5.703, 9.098, 18.703], [4.564, 9.942, 15.193], [9.483, 4.588, 21.712], [5.983, 3.124, 23.107], [9.483, 8.373, 23.105], [7.689, 0.562, 19.873], [0.732, 7.082, 23.478], [4.234, 0.462, 22.008], [2.477, 7.12, 21.52], [4.195, 6.495, 19.885], [0.733, 1.833, 23.48], [0.763, 0.642, 19.916], [7.346, 4.645, 18.333], [0.922, 9.791, 17.626], [2.484, 1.871, 21.526], [9.101, 2.0, 12.253], [9.506, 1.674, 19.42], [2.482, 3.126, 23.109], [7.914, 8.355, 19.528], [2.69, 8.774, 18.024], [2.362, 1.928, 19.343], [5.984, 4.591, 21.716], [5.983, 7.117, 21.522], [6.101, 1.917, 19.426], [5.581, 3.645, 18.616], [0.415, 2.967, 18.882], [6.933, 9.087, 16.337], [7.734, 0.459, 22.007], [0.732, 5.711, 22.004], [9.506, 0.363, 17.884], [0.536, 8.417, 19.204], [7.733, 1.832, 23.476], [0.734, 0.461, 22.007], [9.35, 5.439, 17.913], [7.735, 5.708, 22.005], [9.486, 7.116, 21.522], [5.982, 8.374, 23.104], [2.484, 9.845, 21.717], [8.129, 8.882, 14.307], [7.957, 3.045, 19.396], [9.093, 5.066, 16.09], [1.969, 4.706, 15.206], [3.166, 2.015, 14.775], [2.442, 6.042, 17.824], [4.305, 10.248, 17.442], [1.988, 3.713, 13.854], [6.988, 1.394, 14.88], [7.854, 3.744, 16.501], [8.264, 7.978, 15.848], [3.462, 5.648, 15.531], [2.298, 3.634, 16.605], [2.784, 4.04, 11.901], [4.954, 3.108, 16.122], [10.438, 8.276, 13.655], [3.872, 7.704, 14.745], [6.586, 2.425, 16.189]]}, "structure_after_r2SCAN": {"cell_angstrom": [10.5, 10.5, 29.0], "elements": "Si O Si O O O O O O Si O O O O Si Si O Si O Si O O O O Si O Si Si O O Si O O Si Si Si O O O Si O Si O O O Si Si Si Si O O O O O O O O O O O Si Si O O Si O O Si O O O O Hf O O O O O O O O O O O Hf Hf Hf O Hf O O O O O Hf Hf O O Hf O Hf O O O Hf O O O O Hf Hf O O Hf O O O O Hf Hf O O Hf Hf O O Hf O O Hf O O O Hf Hf O O O Hf O Hf O Hf O O O Al Al Ca O Ca O O O Al O O Ca O O Ca Al", "tags": "111010101100101011100001100001100000100110101101111001101110001000011100111121222112111212221112212122221211222122212111211211122111122112212222111111111111111111", "positions_angstrom": [[6.055, 9.911, 10.917], [0.047, 0.809, 10.487], [2.765, 7.983, 11.981], [9.895, 1.526, 6.394], [6.446, 2.29, 12.193], [2.95, 8.216, 5.672], [3.964, 7.174, 12.607], [3.954, 6.67, 9.096], [1.931, 2.561, 10.642], [9.927, 0.702, 11.958], [7.539, 0.433, 5.625], [5.524, 9.154, 5.597], [1.458, 6.995, 11.876], [8.316, 4.594, 8.037], [8.849, 8.565, 12.946], [4.426, 3.384, 8.92], [0.941, 9.665, 15.545], [7.249, 4.44, 9.219], [3.935, 2.145, 12.799], [0.412, 2.685, 6.937], [1.203, 8.597, 7.583], [1.874, 0.763, 8.561], [1.94, 2.366, 6.52], [7.316, 5.753, 10.213], [8.27, 5.824, 11.529], [10.326, 4.081, 6.372], [7.068, 9.426, 6.067], [8.041, 10.284, 8.666], [0.317, 2.795, 8.566], [5.533, 8.577, 10.168], [0.875, 9.492, 13.928], [9.375, 7.399, 7.617], [2.1, 6.208, 7.166], [9.219, 7.242, 6.0], [4.06, 9.236, 6.326], [2.875, 1.327, 7.371], [0.478, 0.423, 13.22], [3.12, 4.274, 8.591], [8.546, 5.795, 5.675], [7.826, 2.991, 11.776], [6.196, 9.727, 12.507], [1.636, 7.568, 6.393], [8.164, 7.266, 12.277], [5.764, 4.244, 8.566], [7.751, 3.217, 10.172], [4.951, 2.008, 11.604], [8.265, 1.59, 6.502], [4.175, 8.261, 9.374], [0.505, 6.652, 10.628], [4.591, 3.204, 10.53], [7.453, 10.262, 10.151], [0.289, 7.352, 5.467], [3.415, 0.221, 6.327], [9.826, 5.686, 11.103], [2.993, 8.65, 10.488], [9.588, 9.929, 8.331], [7.97, 4.497, 12.445], [5.007, 0.642, 10.72], [9.048, 9.832, 11.993], [7.849, 1.303, 8.081], [10.303, 8.498, 8.38], [2.657, 5.803, 8.641], [1.449, 5.769, 9.684], [7.112, 9.356, 7.699], [8.732, 4.411, 6.493], [4.313, 8.902, 7.877], [8.168, 8.371, 5.465], [1.069, 1.769, 9.614], [2.29, 9.013, 13.241], [10.473, 7.991, 9.909], [4.19, 2.051, 8.017], [7.878, 3.098, 6.001], [6.215, 10.242, 14.44], [1.832, 0.985, 17.575], [0.367, 6.035, 19.703], [6.134, 1.287, 17.498], [0.366, 4.465, 23.453], [2.562, 3.897, 18.82], [3.868, 4.466, 23.453], [0.367, 9.715, 23.454], [9.119, 2.056, 21.444], [3.876, 1.212, 19.62], [0.002, 5.097, 15.817], [7.368, 9.714, 23.453], [7.34, 9.922, 18.024], [3.723, 4.663, 17.169], [5.643, 7.458, 19.309], [3.869, 9.714, 23.453], [2.015, 7.416, 19.259], [5.618, 10.032, 21.634], [5.616, 2.058, 21.444], [9.119, 10.031, 21.633], [7.316, 6.072, 19.787], [9.011, 8.427, 17.251], [0.68, 4.765, 17.861], [2.117, 8.564, 23.024], [3.864, 7.274, 23.391], [5.565, 6.193, 17.696], [9.119, 3.314, 23.026], [7.908, 6.482, 15.358], [3.868, 5.899, 21.923], [7.37, 4.465, 23.454], [7.37, 7.273, 23.394], [3.869, 2.024, 23.4], [9.159, 7.293, 19.129], [2.117, 4.783, 21.635], [5.361, 9.239, 18.583], [4.389, 10.031, 15.12], [9.119, 4.778, 21.631], [5.618, 3.314, 23.027], [9.119, 8.563, 23.024], [7.33, 0.719, 19.794], [0.368, 7.272, 23.397], [3.869, 0.652, 21.928], [2.112, 7.31, 21.44], [3.851, 6.638, 19.814], [0.369, 2.024, 23.399], [0.394, 0.809, 19.855], [7.0, 4.795, 18.243], [0.581, 9.887, 17.559], [2.12, 2.062, 21.445], [9.042, 2.031, 12.258], [9.15, 1.836, 19.334], [2.118, 3.316, 23.028], [7.576, 8.498, 19.414], [2.36, 8.923, 17.998], [1.991, 2.066, 19.256], [5.619, 4.782, 21.635], [5.619, 7.307, 21.442], [5.739, 2.07, 19.336], [5.234, 3.792, 18.522], [0.06, 3.114, 18.786], [6.706, 9.182, 16.253], [7.369, 0.649, 21.926], [0.367, 5.901, 21.924], [9.166, 0.507, 17.82], [0.204, 8.566, 19.174], [7.368, 2.023, 23.396], [0.369, 0.651, 21.927], [9.014, 5.573, 17.815], [7.37, 5.898, 21.924], [9.121, 7.307, 21.442], [5.618, 8.564, 23.023], [2.119, 10.035, 21.636], [8.034, 9.036, 14.27], [7.593, 3.2, 19.314], [8.759, 5.176, 15.993], [1.649, 4.822, 15.082], [2.856, 2.128, 14.643], [2.093, 6.181, 17.74], [3.943, 10.388, 17.334], [1.767, 3.846, 13.724], [6.781, 1.508, 14.856], [7.512, 3.88, 16.425], [8.057, 8.111, 15.78], [3.142, 5.759, 15.458], [1.958, 3.759, 16.494], [2.696, 4.117, 11.807], [4.619, 3.211, 16.035], [10.32, 8.285, 13.598], [3.849, 7.725, 14.7], [6.257, 2.553, 16.102]]}, "run_times": ["melt and quench of 2 cells with the learned potential PET-MAD, 64 runs (162 atoms): 1,917 to 4,628 s each on 4 vCPUs (AMD EPYC, Intel Xeon).", "r²SCAN relaxation, 128 runs (162 atoms): 103 to 1,247 s each on 16 vCPUs (AMD EPYC, Intel Xeon).", "HSE06 single point, 4 runs (162 atoms): 404 to 486 s each on 16 vCPUs (AMD EPYC)."]}